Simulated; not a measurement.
{"formula": "MgZrAl2", "space_group": "P4/mmm", "property": "orbital make-up of the electronic states", "method": {"name": "r²SCAN, with Löwdin's projections of the states", "program": "our DFT code", "known_error": "In our tests on 61 crystals, our DFT code and VASP agreed within 0.05 eV on a centre and 1 point on a share nine times in ten, but another choice of orbitals often changes a share by 10 to 60% of itself, and typically moves a centre by 0.1 eV, or by 0.3 for an early metal's d and 0.7 for a metal's p."}, "notes": ["Our DFT code projects the states on free atoms' orbitals, made orthogonal by Löwdin's method, and our own script averages over energy, so counts and shares are approximate.", "A shell's centre is the mean energy of the middle 80% of its filled states, over all its element's atoms, and its marks are the means around their 10% and 90% points. Its count includes its share of the bonds, so a formally empty shell has one too.", "Energies are from the Fermi level, and states are counted down to −17 eV. A shell may have gaps between its marks, so its centre is a mean and needn't be a level. Weight in a distant band can pull a mark far out, and the centre too.", "Densities of states are of both spins, and are converged to about 5%, except beside narrow peaks and in dips. Those at the Fermi level are averaged over about 0.1 eV, so beside a steep edge they take in its tail.", "The rest of the states lies in shells that aren't named, such as most elements' outer s, or in no orbital, as between the atoms. Most metals' empty p shells aren't projected on, so their neighbours' counts and shares take in part of that weight."], "values": {"filled_shells": {"Zr 4d": {"electrons_per_atom": 3.6, "centre_eV": -2.04, "lower_mark_eV": -4.7, "upper_mark_eV": -0.5}, "Al 3p": {"electrons_per_atom": 2.5, "centre_eV": -3.05, "lower_mark_eV": -6.5, "upper_mark_eV": -1.1}}, "states_at_the_fermi_level_per_eV_per_atom": 0.27, "mean_states_per_eV_per_atom_in_ranges_from_the_fermi_level": {"−1.5 to 0 eV": 0.39, "−0.3 to 0 eV": 0.3, "0 to 0.3 eV": 0.22, "0 to 1.5 eV": 0.44}, "shares_at_the_fermi_level_percent": {"Zr 4d": 61, "Al 3p": 26, "the rest": 13}, "states_at_the_fermi_level_per_eV_per_atom_of_its_element": {"Zr 4d": 0.65, "Al 3p": 0.14}}, "structure": {"cell": {"a": 4.223, "c": 4.105}, "sites": [["Mg", "1a", 0, 0, 0], ["Zr", "1c", 0.5, 0.5, 0], ["Al", "2e", 0, 0.5, 0.5]], "relaxed_in": "r²SCAN", "starting_structure": "a calculated one, made by putting other elements into a structure from the Materials Project or the Crystallography Open Database and relaxing it with the learned potential PET-OMat"}, "ground_state": {"method": "r²SCAN", "program": "our DFT code", "energy_above_hull_meV_per_atom": 53, "magnetic_order": "none"}, "notes_on_the_results": {"notes": ["Within 1.5 eV of the Fermi level the density of states, per eV and atom and averaged over about 0.1 eV, is highest (0.77) at the lower end of that range. Within 1.5 eV of the Fermi level it is lowest (0.21) at +0.25 eV."]}, "run_times": {"this_property": ["Our DFT code, r²SCAN single point with density of states (4 atoms, 9×9×9 k-mesh, 16×16×16 k-mesh for the density of states): 18 s on 4 vCPUs (Intel Xeon)."]}}